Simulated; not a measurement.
{"formula": "Sc2Ti2BiSb", "space_group": "I4mm", "property": "magnetic ordering temperature, exchange couplings and magnons", "method": {"name": "r²SCAN linear response, with a classical Monte Carlo", "program": "The DFT code and UppASD 6.0.2"}, "notes": ["The spins are turned slightly, with all the electrons free to relax, and the energy is mapped on E = −Σ J e·e over pairs of unit vectors, so a positive J favours parallel spins.", "The model leaves out anisotropy, which can hold a collinear order against a small gain.", "The Curie–Weiss temperature is much rougher than an ordering temperature, and can have the wrong sign where couplings compete.", "A coupling's neighbours are the number of such pairs that an atom of its first site has, on average.", "The values leave out spin–orbit coupling.", "The remaining notes are on the crystal's structure and ground state.", "r²SCAN can give a metal moments that are too large, or that the real one lacks, and can choose the wrong order."], "caution": "Some of these results are doubtful; see the notes after them.", "structure": {"cell": {"a": 4.141, "c": 15.357}, "sites": [["Sc", "2a", 0, 0, 0], ["Sc", "2a", 0, 0, 0.3383], ["Ti", "4b", 0, 0.5, 0.1645], ["Bi", "2a", 0, 0, 0.8041], ["Sb", "2a", 0, 0, 0.5312]], "relaxed_in": "r²SCAN", "starting_structure": "a calculated one from the Open Quantum Materials Database"}, "values": {"neel_temperature_K": null, "mean_field_temperature_K": null, "curie_weiss_temperature_K": -163, "model_keeps_the_order": false, "magnon_bandwidth_meV": null, "mean_spins_with_what_they_induce_μB": {"Ti": 1.74}, "chief_couplings": [{"pair": "Ti–Ti", "distance_Å": 2.93, "neighbours": 2, "spins": "parallel", "J_meV": 28.8}, {"pair": "Ti–Ti", "distance_Å": 2.93, "neighbours": 2, "spins": "opposed", "J_meV": -14.0}, {"pair": "Ti–Ti", "distance_Å": 4.14, "neighbours": 2, "spins": "opposed", "J_meV": -19.1}, {"pair": "Ti–Ti", "distance_Å": 4.14, "neighbours": 2, "spins": "opposed", "J_meV": -11.5}, {"pair": "Ti–Ti", "distance_Å": 5.86, "neighbours": 2, "spins": "parallel", "J_meV": -7.0}, {"pair": "Ti–Ti", "distance_Å": 5.86, "neighbours": 2, "spins": "parallel", "J_meV": -1.5}, {"pair": "Ti–Ti", "distance_Å": 6.55, "neighbours": 4, "spins": "opposed", "J_meV": 3.1}, {"pair": "Ti–Ti", "distance_Å": 6.55, "neighbours": 4, "spins": "parallel", "J_meV": -0.1}, {"pair": "Ti–Ti", "distance_Å": 8.28, "neighbours": 2, "spins": "parallel", "J_meV": -2.4}, {"pair": "Ti–Ti", "distance_Å": 8.28, "neighbours": 2, "spins": "parallel", "J_meV": -0.1}, {"pair": "Ti–Ti", "distance_Å": 8.72, "neighbours": 4, "spins": "parallel", "J_meV": 1.6}, {"pair": "Ti–Ti", "distance_Å": 8.72, "neighbours": 4, "spins": "parallel", "J_meV": 0.9}, {"pair": "Ti–Ti", "distance_Å": 9.26, "neighbours": 8, "spins": "opposed", "J_meV": {"from": -0.3, "to": 3.0}}]}, "ground_state": {"method": "r²SCAN", "program": "dft", "energy_above_hull_meV_per_atom": 47, "magnetic_order": "antiferromagnetic"}, "notes_on_the_results": {"notes": ["In this calculation it is a metal.", "All of one atom's couplings add up to: Ti +111 meV. In such a sum each counts as positive where it favours this order. The model fades them out between 12 and 24 Å, and each sum is of the faded ones, though the chief couplings are given whole. Pairs that the crystal's symmetry relates have different couplings in this order, which no Heisenberg model on a rigid lattice would give. One cause may be that the order strains the cell, so that the pairs' lengths differ from those listed by up to 0.02 Å. The couplings are therefore averaged, and then add up to: Ti +35.3 meV. In the model, parallel spins lie 39 meV per spin above this order, with the structure held.", "Cooled in UppASD, the model ends in a spiral or canted state, 8.0 meV per spin below this order. That gain is 31.2% of the cooled state's energy. In that state the Ti–Ti pairs at 2.93 Å that are opposed in this order have a mean cosine of +1.00, and the Ti–Ti pairs at 2.93 Å that are parallel in this order have a mean cosine of −0.71. That is for the averaged couplings. With those that were calculated, a small turn lowers this order's energy.", "In a classical Monte Carlo (UppASD) the cooled state orders at 102 K, against 199 K in mean field. Since that state isn't the collinear order that was calculated, neither of its temperatures is given as a value. Couplings from small turns may not hold so far from the calculated order, so they suggest only that turning some spins would lower it.", "The response is on a k-mesh of 540 points, with a smearing of 0.1 eV.", "A metal's distant couplings converge slowly. In our test on 142 metals of up to 16 atoms, by the force theorem, a k-mesh 1.5 times as fine, with the couplings faded out by 36 Å, changed the mean-field temperature by a median 1%. It changed those stiffnesses and magnon speeds that we would give as values by a median 3%, and one in ten by over 14%, and it reversed the order's stability against small turns in 9 of the metals.", "The remaining notes are on the crystal's structure and ground state.", "In its magnetic order, a distortion strains the crystal by up to 0.3%, which is averaged out in the structure that is given."]}, "run_times": {"this_property": ["r²SCAN single point (12 atoms, 75 k-points, spin-polarised, light settings): 26 s on 4 vCPUs (AMD EPYC).", "r²SCAN single point with exchange couplings (12 atoms, 540 k-points, spin-polarised): 7.4 min on 60 vCPUs (Intel Xeon).", "UppASD, classical Heisenberg Monte Carlo temperature scan with the model's ground state (4 spins and 1,732 couplings per cell, supercells of some thousands of spins): 6.7 min on 2 vCPUs (AMD EPYC).", "Together these used 7.6 vCPU-hours."]}}